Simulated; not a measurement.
{"formula": "Ca5Ag4Ge", "space_group": "P4/mmm", "property": "orbital make-up of the electronic states", "method": {"name": "r²SCAN, with Löwdin's projections of the states", "program": "our DFT code", "known_error": "In our tests on 61 crystals, our DFT code and VASP agreed within 0.05 eV on a centre and 1 point on a share nine times in ten, but another choice of orbitals often changes a share by 10 to 60% of itself, and typically moves a centre by 0.1 eV, or by 0.3 for an early metal's d and 0.7 for a metal's p."}, "notes": ["Our DFT code projects the states on free atoms' orbitals, made orthogonal by Löwdin's method, and our own script averages over energy, so counts and shares are approximate.", "A shell's centre is the mean energy of the middle 80% of its filled states, over all its element's atoms, and its marks are the means around their 10% and 90% points. Its count includes its share of the bonds, so a formally empty shell has one too.", "Energies are from the Fermi level, and states are counted down to −12 eV, or −17 for Ge 4s and Ge 4p. A shell may have gaps between its marks, so its centre is a mean and needn't be a level. Weight in a distant band can pull a mark far out, and the centre too.", "Densities of states are of both spins, and are converged to about 5%, except beside narrow peaks and in dips. Those at the Fermi level are averaged over about 0.1 eV, so beside a steep edge they take in its tail.", "The empty d shell of Ca is projected on for the shares, and not for the counts.", "The d shell of Ca is wide enough to take in part of the neighbours' states, so its weight at the Fermi level can be too high."], "caution": "Some of these results are doubtful; see the notes after them.", "values": {"filled_shells": {"Ag 4d": {"electrons_per_atom": 9.9, "centre_eV": -5.04, "lower_mark_eV": -5.3, "upper_mark_eV": -4.7}, "Ge 4s": {"electrons_per_atom": 1.8, "centre_eV": -8.07, "lower_mark_eV": -8.9, "upper_mark_eV": -4.9}, "Ge 4p": {"electrons_per_atom": 3.7, "centre_eV": -1.8, "lower_mark_eV": -3.4, "upper_mark_eV": -0.5}}, "states_at_the_fermi_level_per_eV_per_atom": 0.62, "mean_states_per_eV_per_atom_in_ranges_from_the_fermi_level": {"−1.5 to 0 eV": 0.39, "−0.3 to 0 eV": 0.5, "0 to 0.3 eV": 0.63, "0 to 1.5 eV": 0.57}, "shares_at_the_fermi_level_percent": {"Ca 3d": 49, "Ge 4p": 7, "Ag 4d": 2, "Ge 4s": 1, "the rest": 41}, "states_at_the_fermi_level_per_eV_per_atom_of_its_element": {"Ca 3d": 0.61, "Ag 4d": 0.027, "Ge 4s": 0.033, "Ge 4p": 0.46}}, "structure": {"cell": {"a": 3.653, "c": 18.546}, "sites": [["Ca", "1a", 0, 0, 0], ["Ca", "2g", 0, 0, 0.2005], ["Ca", "2g", 0, 0, 0.4049], ["Ag", "2h", 0.5, 0.5, 0.0992], ["Ag", "2h", 0.5, 0.5, 0.3006], ["Ge", "1d", 0.5, 0.5, 0.5]], "relaxed_in": "r²SCAN", "starting_structure": "a calculated one from the Alexandria database"}, "ground_state": {"method": "r²SCAN", "program": "our DFT code", "energy_above_hull_meV_per_atom": 73, "magnetic_order": "none"}, "notes_on_the_results": {"notes": ["Within 1.5 eV of the Fermi level the density of states, per eV and atom and averaged over about 0.1 eV, is highest (0.66) at +0.05 eV. Within 1.5 eV of the Fermi level it is lowest (0.26) at −1.45 eV.", "The rest of the states lies in shells that aren't named, such as most elements' outer s, or in no orbital, as between the atoms. At the Fermi level it is so large that the named shells are a poor description. Most metals' empty p shells aren't projected on, so their neighbours' counts and shares take in part of that weight."]}, "run_times": {"this_property": ["Our DFT code, r²SCAN single point with density of states, 2 runs (10 atoms, 300 k-points, 1,296-point k-mesh for the density of states): 20 to 21 s each on 16 vCPUs (AMD EPYC).", "Of these, the runs added for the analysis of the shells (methods run: r²SCAN) used 5.6 vCPU-minutes.", "Of these, the runs added for the analysis of the Fermi level (methods run: r²SCAN) used 5.3 vCPU-minutes.", "A calculation may also rest on runs that weren't added for it."]}}